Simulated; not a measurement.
{"formula": "CaMgCoF6", "space_group": "P-31c", "property": "electronic permittivity and Born charges", "method": {"name": "HSE06 perturbation theory, with the ions held, on the structure from r²SCAN+U (U = 2.3 eV on Co), in its magnetic order", "program": "dft", "known_error": "In our tests of HSE06 on 15 magnetic insulators, beside four in which it gave no value or didn't finish, the electronic permittivity was typically 6% from the measured one, and no crystal's mean error was much over 10%, except in two compounds of Eu, whose values were 20 and 51% too high."}, "notes": ["The indices and the reflectance, at normal incidence, hold well below the gap and above the vibrations, and the polarisability is by Clausius and Mossotti's relation. A single permittivity is a mean over directions, and the single index and the reflectance follow from the mean electronic permittivity. The principal indices are listed lowest first, and the birefringence is their spread.", "Tensors have x along a and y in the plane of a and b, and a Born tensor is that of the atom at its site's listed position, with a row for each direction of the field.", "The structure's stability wasn't tested in HSE06.", "The remaining notes are on the crystal's structure and ground state.", "In our tests on five chlorides and bromides, the gap in r²SCAN with a U was up to 1.5 eV too narrow. We have tested no fluoride, whose gap may be several eV too narrow.", "r²SCAN+U can choose the wrong magnetic order, or give one to a crystal that really has none."], "caution": "The crystal's structure or ground state is in some doubt; see the notes after the results.", "structure": {"cell": {"a": 5.242, "c": 9.667}, "sites": [["Ca", "2b", 0, 0, 0], ["Mg", "2c", "1/3", "2/3", 0.25], ["Co", "2d", "2/3", "1/3", 0.25], ["F", "12i", 0.0085, 0.3553, 0.1389]], "relaxed_in": "r²SCAN+U (U = 2.3 eV on Co)", "starting_structure": "a calculated one from the Alexandria database"}, "values": {"electronic_permittivity": 2.06, "refractive_index": 1.44, "principal_refractive_indices": [1.422, 1.443, 1.443], "birefringence": 0.021, "reflectance_below_the_gap": 0.032, "electronic_polarisability_Å3_per_formula_unit": 7.18, "electronic_permittivity_tensor": [[2.08, 0, 0], [0, 2.08, 0], [0, 0, 2.02]], "born_charges_e": [{"site": "Ca", "mean": 2.39, "tensor": [[2.32, -0.07, 0], [0.07, 2.32, 0], [0, 0, 2.51]]}, {"site": "Mg", "mean": 2.0, "tensor": [[2.12, 0, 0], [0, 2.12, 0], [0, 0, 1.76]]}, {"site": "Co", "mean": 2.09, "tensor": [[2.17, 0, 0], [0, 2.17, 0], [0, 0, 1.93]]}, {"site": "F", "mean": -1.08, "tensor": [[-1.2, 0.01, 0.23], [0, -1.0, -0.21], [0.24, -0.23, -1.03]]}]}, "ground_state": {"method": "r²SCAN+U", "program": "dft", "energy_above_hull_meV_per_atom": 26, "magnetic_order": "ferromagnetic", "kind_of_order_is_decided_in_this_method": false}, "notes_on_the_results": {"notes": ["The remaining notes are on the crystal's structure and ground state.", "The magnetic order is undecided, since the lowest states are too close to rank with confidence."]}, "run_times": {"this_property": ["HSE06 single point (18 atoms, 12 k-points, spin-polarised): 44 s on 16 vCPUs (AMD EPYC).", "HSE06 DFPT permittivity and Born charges with their ground state (18 atoms, 12 k-points, further k-points of its own for the field's response, spin-polarised): 2.5 min on 16 vCPUs (AMD EPYC).", "Together these used 52 vCPU-minutes."]}}